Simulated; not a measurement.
{"property": "core-level binding energies and their shifts (XPS)", "surface": "bare CoSi₂(111), ending in a Si–Co–Si trilayer", "species": "MoCl5 (molybdenum pentachloride), adsorbed whole. Its Mo is bonded to 1 Co and 1 Si of the surface; 2 of its Cl are each bonded to 1 Si of the surface; 2 of its Cl are each bonded to 1 Co and 1 Si of the surface.", "structure_from": "r²SCAN+rVV10 in our DFT code relaxed it, after a search with a learned potential. It's the lowest structure found in which the adsorbate stays whole, but the search also met a lower product of a reaction. In that functional it lies at -3.39 eV from the clean slab and the free adsorbate.", "series": ["Core levels after adsorption of compounds of Mo on bare CoSi₂(111), ending in a Si–Co–Si trilayer, changing the ligands", "Core levels after adsorption of the compounds MCl5 on bare CoSi₂(111), ending in a Si–Co–Si trilayer, changing the central atom M", "Core levels after adsorption of MoCl5 on bare silicides and aluminides, changing the compound"], "slab": "The slab was cut from the bulk crystal, with 3 Si–Co–Si trilayers. The lowest is held at the bulk's places. Here its cell has 54 Si, 27 Co, Mo and 5 Cl in all, on 1.10 nm², which makes 0.91 of the added species per nm².", "definition": "A binding energy is the energy that takes one electron out of that atom's core shell, with the other electrons relaxed and the nuclei held, as in the main line of an X-ray photoelectron spectrum (XPS). It counts from the Fermi level. For a shift from a gas, the clean face's work function is added. A shift is this line less the other, so that a positive one is a higher binding energy. Its initial-state part is the change in the depth of the shell's Kohn–Sham level without a hole, and its final-state part is the rest, which is negative where the hole is better screened. Satellites, multiplets and vibrations are left out.", "method": "Plane-wave PAW DFT in VASP 6.6.1, in r²SCAN, RPBE and PBEsol, all on that one structure, with a cutoff of 450 eV, real-space projectors, Gaussian smearing of 0.15 eV, a shifted 3×3 mesh, and the Coulomb kernel cut off across the vacuum. The PAW files are Si_GW, Co, Mo_sv and Cl_GW. Each energy is the difference of two self-consistent total energies, with and without the hole (ΔSCF). The hole is spherical and has no spin, and the rest of the core is frozen. The runs are spin-polarised, with a free moment. The electron goes to the Fermi level. Our own classical correction, for a charge and its mirror image with the calculated dipole, takes out the repulsion of the hole's periodic images. Charges are Bader's, from critic2, and count the hole's own. They're only a rough guide to a shift, since a hole makes its atom's basin swell, and the border between two atoms of one element moves easily. So a species' gain of Bader electrons overstates what the hole draws from the slab, most of all where its atom is bonded to the surface. A bond here is a distance within about 0.4 Å of the sum of two covalent radii.", "scale": "The calculation gives only differences, so each functional is made to match one measured line of each element, which no shift depends on: Mo 3d5/2 at 227.9 eV from the Fermi level in molybdenum (as given by the X-Ray Data Booklet); Cl 2p3/2 at 207.39 eV in HCl gas (as given by Beach, 1985); Si 2p3/2 at 107.1 eV in SiH4 gas (our estimate from the 107.3 eV that Ozaki et al., 2016 give for Si 2p, which we take for the doublet's centre); Co 2p3/2 at 778.06 eV from the Fermi level in CoTe₂ (as given by Shelke et al., 2025).", "known_errors": "Our lab check was on faces of metals, clean and with atoms or small molecules. r²SCAN missed 19 measured shifts of the substrate's own top atoms by 0.07 eV on average, or 20% of their mean size (RPBE by 0.06 eV and PBEsol by 0.06 eV), and by 0.1 at most, and had the right sign in 15 of the 15 of 0.2 eV or more. It missed 34 binding energies by 0.20 eV on average, or 0.05% (RPBE by 0.26 eV and PBEsol by 0.27 eV), and by 0.7 at most. In a change of those from one species or surface to another it missed by 0.29 eV, or 23% of the changes' mean size. That met our own marks. It had no case like this one, with such a species on this sort of substrate, so these values' errors may be larger. A transition metal's own line in a compound is less sure: r²SCAN missed 6 measured shifts of Ti, Cr, Fe and Co between gases by 0.45 eV on average, or 18% (HSE06 by 0.30 eV). The scale of Mo and Co is set in a metallic crystal, and carries over to other materials less well. On such scales r²SCAN's binding energies of gases were off from measurements by -0.1 to +0.1 eV for Sn, -1.2 to -0.3 eV for Ti, -1.1 to -0.3 eV for Cr, +0.3 to +0.4 eV for Fe and +0.2 to +0.9 eV for Co (at most 0.3%), and no other element was tested. A distance between such a line and another element's has that error too, and shifts between like compounds should be surer. On the molecules by which we chose the PAW files, r²SCAN's shifts differed on average from those of all-electron PySCF, whose whole core relaxes, by 0.17 eV for Mo (3%; 4 molecules; 0.04 eV in the final-state part alone), 0.09 eV for Cl (3%; 7 molecules; 0.03 eV in the final-state part alone), 0.18 eV for Si (7%; 6 molecules; 0.11 eV in the final-state part alone) and 0.04 eV for Co (5%; 2 molecules; 0.17 eV in the final-state part alone). In tests on Al, Cu or Ru, a line moved by 0.02 eV on average and 0.07 at most with the holes twice as far apart, at the same coverage (6 holes, in PBEsol); by 0.01 eV on average and 0.02 at most with a finer k-mesh (6 holes, in PBEsol); by 0.04 eV on average and 0.14 at most with a cutoff of 600 eV and exact projectors (6 holes, in r²SCAN). At the top of a tall species the holes' distance moved one by 0.11 eV. No thicker slab of a metal was tested. No shift of a surface species from a free molecule was checked against measurements, and such a one also has the error of the face's vacuum level. The lines are for this coverage, and include the field of the species in the other cells. In three PBEsol tests outside metals, a quarter of the coverage moved a line by 0.14 to 0.37 eV, or 14 to 27% of the species' change to the vacuum level. A line also depends on its structure: bonds 0.02 Å shorter moved one molecule's Hf 4f by 0.22 eV.", "not_calculated": "The lines of 1 further sort of atom in or beside the species.", "substrate": {"about": "Its own lines are of a hole in a supercell of 81 atoms of the bulk crystal, at the slab's calculated lattice. The scales' crystals have lattices of their own, so even a pure metal's line can differ a little from the one that sets its scale.", "binding_energy_eV": {"Co 2p3/2": {"r²SCAN": 778.54, "RPBE": 778.61, "PBEsol": 778.59}, "Si 2p3/2": {"r²SCAN": 99.39, "RPBE": 99.5, "PBEsol": 99.58}}, "clean_face's_work_function_eV": {"r²SCAN": 5.29, "RPBE": 5.06, "PBEsol": 5.2}, "work_function_with_the_species_in_r²SCAN_eV": 5.67}, "lines": [{"line": "Mo 3d5/2", "atom": "Mo1", "which_is": "Mo in MoCl5, bonded to 5 Cl, and to Si and Co of the surface", "atoms_like_it_with_itself": 1, "bond_lengths_ang": {"Cl": [2.34, 2.45, 2.47, 2.53, 2.59], "surface Si": [2.62], "surface Co": [2.83]}, "height_over_the_clean_face's_outermost_heavy_atom_ang": 2.0, "doubt": "The atom has a moment, so its measured line is split by the hole's spin, and this is only about the mean of those parts.", "binding_energy_eV": {"r²SCAN": 228.4, "RPBE": 228.22, "PBEsol": 228.17}, "shifts": [{"from": "free Mo(CO)6's Mo bonded to 6 C", "eV": {"r²SCAN": -1.16, "RPBE": -1.43, "PBEsol": -1.43}, "initial-state_part_in_r²SCAN_eV": 1.69, "final-state_part_in_r²SCAN_eV": -2.85}], "in_r²SCAN": {"bader_charge_without_and_with_the_hole_e": [1.44, 1.07], "species'_gain_of_bader_electrons_with_the_hole": 1.16, "moment_without_and_with_the_hole_muB": [2.17, 1.54], "correction_for_the_hole's_images_already_included_eV": 0.0}}, {"line": "Cl 2p3/2", "atom": "Cl2", "which_is": "Cl in MoCl5, bonded to Mo, and to Si and Co of the surface", "atoms_like_it_with_itself": 2, "bond_lengths_ang": {"Mo": [2.53], "surface Si": [2.41], "surface Co": [2.44]}, "height_over_the_clean_face's_outermost_heavy_atom_ang": 1.8, "binding_energy_eV": {"r²SCAN": 198.83, "RPBE": 198.81, "PBEsol": 198.87}, "shifts": [{"from": "free HCl's Cl bonded to H", "eV": {"r²SCAN": -3.27, "RPBE": -3.52, "PBEsol": -3.32}, "initial-state_part_in_r²SCAN_eV": 1.18, "final-state_part_in_r²SCAN_eV": -4.45}], "in_r²SCAN": {"bader_charge_without_and_with_the_hole_e": [-0.57, -0.05], "species'_gain_of_bader_electrons_with_the_hole": 0.62, "correction_for_the_hole's_images_already_included_eV": 0.0}}, {"line": "Cl 2p3/2", "atom": "Cl3", "which_is": "Cl in MoCl5, bonded to Mo, and to Si of the surface", "atoms_like_it_with_itself": 2, "bond_lengths_ang": {"Mo": [2.47], "surface Si": [2.24]}, "height_over_the_clean_face's_outermost_heavy_atom_ang": 2.2, "binding_energy_eV": {"r²SCAN": 198.93, "RPBE": 198.94, "PBEsol": 198.97}, "shifts": [{"from": "free HCl's Cl bonded to H", "eV": {"r²SCAN": -3.17, "RPBE": -3.4, "PBEsol": -3.22}, "initial-state_part_in_r²SCAN_eV": 0.96, "final-state_part_in_r²SCAN_eV": -4.13}], "in_r²SCAN": {"bader_charge_without_and_with_the_hole_e": [-0.65, -0.07], "species'_gain_of_bader_electrons_with_the_hole": 0.57, "range_of_the_like_atoms'_initial-state_shifts_from_this_one_eV": [0.0, 0.09], "correction_for_the_hole's_images_already_included_eV": -0.01}}, {"line": "Cl 2p3/2", "atom": "Cl4", "which_is": "Cl in MoCl5, bonded to Mo", "atoms_like_it_with_itself": 1, "bond_lengths_ang": {"Mo": [2.34]}, "height_over_the_clean_face's_outermost_heavy_atom_ang": 4.3, "doubt": "The hole draws much of an electron from the slab, although it lies over 4 Å above the surface. That state may be weak in a spectrum, whose main line would then lie higher.", "binding_energy_eV": {"r²SCAN": 197.24, "RPBE": 197.31, "PBEsol": 197.36}, "shifts": [{"from": "free HCl's Cl bonded to H", "eV": {"r²SCAN": -4.86, "RPBE": -5.02, "PBEsol": -4.83}, "initial-state_part_in_r²SCAN_eV": -0.96, "final-state_part_in_r²SCAN_eV": -3.9}], "in_r²SCAN": {"bader_charge_without_and_with_the_hole_e": [-0.54, 0.01], "species'_gain_of_bader_electrons_with_the_hole": 0.84, "moment_without_and_with_the_hole_muB": [0.11, 0.03], "correction_for_the_hole's_images_already_included_eV": -0.11}}, {"line": "Si 2p3/2", "atom": "Si5", "which_is": "surface Si bonded to 3 Co and 3 Si, and to Cl and Mo of the species", "atoms_like_it_with_itself": 1, "bond_lengths_ang": {"Co": [2.16, 2.22, 2.24], "Si": [2.49, 2.52, 2.54], "species Cl": [2.41], "species Mo": [2.62]}, "height_over_the_clean_face's_outermost_heavy_atom_ang": -0.2, "binding_energy_eV": {"r²SCAN": 99.35, "RPBE": 99.41, "PBEsol": 99.49}, "shifts": [{"from": "the substrate's own line", "eV": {"r²SCAN": -0.04, "RPBE": -0.08, "PBEsol": -0.09}, "initial-state_part_in_r²SCAN_eV": 0.07, "final-state_part_in_r²SCAN_eV": -0.11}], "in_r²SCAN": {"bader_charge_without_and_with_the_hole_e": [0.68, -0.37], "correction_for_the_hole's_images_already_included_eV": 0.0}}, {"line": "Co 2p3/2", "atom": "Co6", "which_is": "surface Co bonded to 7 Si, and to Cl of the species", "atoms_like_it_with_itself": 2, "bond_lengths_ang": {"Si": "2.24 to 2.39", "species Cl": [2.44]}, "height_over_the_clean_face's_outermost_heavy_atom_ang": -0.5, "binding_energy_eV": {"r²SCAN": 778.26, "RPBE": 778.32, "PBEsol": 778.33}, "shifts": [{"from": "the substrate's own line", "eV": {"r²SCAN": -0.28, "RPBE": -0.28, "PBEsol": -0.26}, "initial-state_part_in_r²SCAN_eV": -0.1, "final-state_part_in_r²SCAN_eV": -0.18}], "in_r²SCAN": {"bader_charge_without_and_with_the_hole_e": [-0.8, -0.54], "correction_for_the_hole's_images_already_included_eV": 0.0}}, {"line": "Co 2p3/2", "atom": "Co7", "which_is": "surface Co bonded to 7 Si, and to Mo of the species", "atoms_like_it_with_itself": 1, "bond_lengths_ang": {"Si": "2.16 to 2.33", "species Mo": [2.83]}, "height_over_the_clean_face's_outermost_heavy_atom_ang": -0.7, "binding_energy_eV": {"r²SCAN": 778.58, "RPBE": 778.62, "PBEsol": 778.61}, "shifts": [{"from": "the substrate's own line", "eV": {"r²SCAN": 0.04, "RPBE": 0.01, "PBEsol": 0.02}, "initial-state_part_in_r²SCAN_eV": 0.09, "final-state_part_in_r²SCAN_eV": -0.05}], "in_r²SCAN": {"bader_charge_without_and_with_the_hole_e": [-1.23, -0.93], "moment_without_and_with_the_hole_muB": [0.11, 0.01], "correction_for_the_hole's_images_already_included_eV": 0.0}}, {"line": "Si 2p3/2", "atom": "Si8", "which_is": "surface Si bonded to 3 Co and 2 Si, and to Cl of the species", "atoms_like_it_with_itself": 2, "bond_lengths_ang": {"Co": [2.2, 2.21, 2.33], "Si": [2.55, 2.57], "species Cl": [2.46]}, "height_over_the_clean_face's_outermost_heavy_atom_ang": 0.0, "binding_energy_eV": {"r²SCAN": 99.15, "RPBE": 99.24, "PBEsol": 99.36}, "shifts": [{"from": "the substrate's own line", "eV": {"r²SCAN": -0.24, "RPBE": -0.25, "PBEsol": -0.21}, "initial-state_part_in_r²SCAN_eV": 0.04, "final-state_part_in_r²SCAN_eV": -0.28}], "in_r²SCAN": {"bader_charge_without_and_with_the_hole_e": [0.71, -0.19], "range_of_the_like_atoms'_initial-state_shifts_from_this_one_eV": [0.0, 0.21], "correction_for_the_hole's_images_already_included_eV": 0.0}}], "agreement_of_the_functionals": {"shifts_whose_sign_they_agree_on": 6, "shifts_whose_sign_they_disagree_on": 0, "other_shifts_within_0.1_eV_of_zero_in_one_or_more": 2, "their_mean_span": "0.14 eV, or 8% of the shifts' mean size"}, "clean_face's_top_atoms'_binding_energies_in_r²SCAN_eV": ["Si bonded to 3 Co and 3 Si, 0.0 Å deep: 98.54", "Co bonded to 7 Si, 0.7 Å deep: 778.24", "Si bonded to 4 Co and 3 Si, 1.4 Å deep: 99.23", "Si bonded to 4 Co, 2.9 Å deep: 99.33"], "structure": {"about": "In Å, with z along the outward normal. The atoms with lines are numbered, and the rest of the species and the slab's nearest atoms follow.", "cell_ang": [[11.259, 0.0, 0.0], [-5.629, 9.75, 0.0], [0.0, 0.0, 22.0]], "atoms": ["Mo1 0.00 0.00 0.00", "Cl2 -0.95 -2.34 -0.21", "Cl3 2.30 -0.87 0.24", "Cl4 -0.34 -0.16 2.31", "Si5 -1.02 -0.99 -2.21", "Co6 -1.04 -3.22 -2.49", "Co7 0.77 0.10 -2.72", "Si8 -2.90 2.36 -2.03", "Cl 0.79 2.31 0.20", "Cl -2.46 0.77 -0.21", "Co -4.81 3.30 -2.61", "Co -1.07 3.36 -2.77", "Co -2.94 0.08 -2.49", "Si 0.79 2.27 -2.03", "Si 2.66 -0.99 -1.97", "Si 2.67 1.13 -3.41", "Si 0.79 0.06 -5.01", "Si 0.92 -4.33 -2.00", "Si -2.99 -4.34 -2.04", "Si -1.11 1.21 -3.47", "Si -1.04 -5.34 -3.42", "Si 0.83 -2.11 -3.44", "Si -2.95 -2.10 -3.38", "Si -1.07 -3.20 -4.88", "Si -2.95 4.44 -3.50", "Si -4.80 1.14 -3.41", "Si -2.96 0.06 -4.88", "Si -4.90 -1.04 -2.01"]}, "run_times": ["the ground state of a slab in VASP, in PBEsol and then RPBE and then r²SCAN (87 atoms): 2,710 s on 16 vCPUs (AMD EPYC).", "a core hole of a slab in VASP, in PBEsol and then RPBE and then r²SCAN, 8 runs (87 atoms): 2,711 to 5,562 s each on 16 vCPUs (AMD EPYC, Intel Xeon)."]}